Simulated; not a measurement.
{"series": "Co(0001) | about 3 O atoms per nm² | another conductor", "what_changes": "that conductor, and with it the match of the lattices", "about": "These values are gathered from the members' own records, and the series may have further members that aren't given here. A pair of members is compared in the methods that have both. The methods disagree on it if two put it in opposite orders, each by more than any stated margin, and it's otherwise too close to tell if one is within that margin. Signs are counted likewise. A percentage is null where the mean size is within the margin. Agreement between methods doesn't show that they're right.", "quantities": [{"quantity": "the specific resistance at 300 K, in fΩ m²", "methods_and_checks": ["Landauer transmission at zero bias between perfect leads, by plane-wave DFT, with every method on one structure. The value is 1/G − (1/G₁ + 1/G₂)/2, where G₁ and G₂ are the ballistic conductances of the two leads alone. In a magnet each spin's resistance is found alone, and the two are combined in parallel. A join with foreign atoms is in the lowest form that was found with the conductors' faces free to rearrange, and not as a process would leave it. Leads of one conductor are aligned or twinned, so their clean join has no ordinary grain boundary and little or no resistance, whereas two conductors' has its own. Its values can differ twofold between nearly tied forms, or between repeats. This method missed its lab check. On sharp joins of 27 pairs of elemental metals, the main method differed from the resistances measured in cold, mostly sputtered multilayers by a factor of 1.8 on average, with 16 too high, and several off by over threefold. A magnet counted by a quarter of the sum of its two spins' resistances. Without the 4 pairs that mix most in those samples the mean factor was 1.6. Where two pairs' measurements differ by over 75%, it ordered them rightly 83% of the time. Through a layer of h-BN it was many orders of magnitude under the one measurement, whose transferred sheet may not have been in clean contact. We found no usable measurement for a conducting liner, a residue or a compound's join."], "members": [{"member": "Cu(111)"}, {"member": "Ru(0001)"}]}, {"quantity": "the least work of separation that was found, with the foreign atoms free to take either face, in J/m²", "methods_and_checks": ["Plane-wave DFT, at 0 K, with the other methods as single points. A join with foreign atoms is in the lowest form that was found with the conductors' faces free to rearrange, and not as a process would leave it. Leads of one conductor are aligned or twinned, so their clean join has no ordinary grain boundary and little or no resistance, whereas two conductors' has its own. Its values can differ twofold between nearly tied forms, or between repeats. The work of separation is the least that was found for a cut at the join, with the foreign atoms free to take any place on either face, so a fast crack may need more. The leads' atoms only relax after each such move, though that can rebuild a face. None comes from or goes to the bulk on parting, so the faces keep any vacancies of the join. Works of adhesion missed our lab check, on 12 similar pairs, nearly all with Cu. Clean cells at 0 K differed from the measurements, most of which were made hot, by 99% of their size on average (10 too high)."], "members": [{"member": "Cu(111)"}, {"member": "Ru(0001)"}]}]}